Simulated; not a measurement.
{"formula": "Ca2TeO5", "space_group": "C2/c", "property": "phonon spectrum", "method": {"name": "harmonic phonons by finite displacements in r²SCAN", "program": "The DFT code for the forces and phonopy 4.13 for the interpolation, with our own scripts for the force constants and sums", "known_error": "In our tests of r²SCAN on insulators without moments, the highest optical frequency at Γ, without any longitudinal shift, was typically 1.3% from the measured one (91 crystals) and the entropy at 298 K 1.2% (62), with nine in ten within about 6 and 4%, but one soft polar mode was 30% too low."}, "notes": ["The force constants are from frozen waves at 6 distinct wavevectors, on a superlattice that is at least 10 Å across.", "The LO–TO splitting is from Born charges and ε∞ found by perturbation theory with r²SCAN.", "The optical frequencies at Γ are without the shift of the longitudinal modes.", "The sums over the modes are given whether or not the crystal survives to each temperature, and leave out anharmonicity and thermal expansion.", "An instability between the calculated wavevectors could be missed, as could a weak one to a uniform strain.", "The Debye temperature is that of a Debye spectrum with the same mean frequency, and can lie far from the usual one, which rests on the sound waves.", "The dispersion's lines are in the reciprocal axes of the conventional cell, and run from Γ up to the wave that doubles the primitive cell. A point with * is interpolated, which is least sure for the lowest branches, and can make a real mode imaginary. At ζ = 0 the longitudinal modes have their shift for that direction.", "Wavevectors q are in the reciprocal axes of the conventional cell.", "The values leave out spin–orbit coupling.", "The remaining notes are on the crystal's structure and ground state.", "The gap in r²SCAN is typically 20 to 30% too narrow, by our tests."], "structure": {"cell": {"a": 11.067, "b": 5.427, "c": 7.504, "beta": 109.69}, "sites": [["Ca", "8f", 0.173, 0.4729, 0.3352], ["Te", "4a", 0, 0, 0], ["O", "4e", 0, 0.1249, 0.25], ["O", "8f", 0.1311, 0.2331, 0.0279], ["O", "8f", 0.1338, 0.2392, 0.6007]], "relaxed_in": "r²SCAN", "starting_structure": "a calculated one from the Alexandria database"}, "values": {"has_imaginary_modes": false, "highest_frequency_cm-1": 788, "optical_frequencies_at_gamma_cm-1": [130, 135, 140, 150, 163, 184, 185, 187, 192, 205, 212, 217, 228, 238, 240, 247, 273, 281, 281, 285, 296, 298, 312, 320, 335, 341, 379, 419, 425, 426, 436, 446, 469, 469, 484, 604, 610, 620, 648, 673, 682, 713, 723, 746, 775], "highest_longitudinal_frequency_at_gamma_cm-1": 785, "frequencies_at_zone_boundary_cm-1": {"q = (1, 0, 0)": [61, 84, 89, 95, 135, 139, 149, 150, 168, 184, 193, 201, 205, 208, 217, 219, 238, 243, 246, 275, 279, 281, 293, 295, 299, 306, 322, 336, 344, 373, 413, 416, 445, 458, 465, 475, 499, 517, 602, 608, 624, 642, 644, 689, 737, 746, 774, 788], "q = (0, 0, 1/2)": [84, 84, 89, 89, 146, 146, 158, 158, 168, 168, 199, 199, 209, 209, 215, 215, 236, 236, 250, 250, 277, 277, 286, 286, 315, 315, 351, 351, 398, 398, 416, 416, 441, 441, 468, 468, 487, 487, 610, 610, 657, 657, 689, 689, 723, 723, 771, 771], "q = (1, 0, 1/2)": [88, 88, 108, 108, 122, 122, 156, 156, 162, 162, 183, 183, 207, 207, 219, 219, 241, 241, 258, 258, 272, 272, 285, 285, 318, 318, 352, 352, 380, 380, 400, 400, 444, 444, 472, 472, 504, 504, 605, 605, 630, 630, 669, 669, 760, 760, 767, 767], "q = (1/2, 1/2, 0)": [98, 100, 110, 132, 141, 151, 156, 157, 160, 172, 178, 188, 206, 227, 227, 247, 250, 255, 259, 273, 275, 280, 292, 292, 302, 318, 327, 337, 354, 409, 413, 418, 437, 448, 449, 452, 475, 515, 614, 632, 636, 668, 676, 700, 718, 748, 757, 770], "q = (1/2, 1/2, 1/2)": [101, 105, 127, 130, 139, 144, 153, 160, 162, 170, 196, 203, 211, 220, 225, 226, 245, 260, 262, 265, 267, 274, 276, 304, 308, 311, 375, 376, 385, 389, 397, 403, 421, 444, 448, 451, 486, 490, 631, 631, 656, 657, 666, 689, 714, 746, 766, 769]}, "dispersion_cm-1": {"(ζ, 0, 0)": {"ζ = 0": [0, 0, 0, 130, 135, 140, 150, 163, 184, 187, 190, 199, 205, 212, 217, 228, 238, 247, 272, 273, 281, 281, 296, 296, 298, 312, 320, 335, 343, 379, 425, 426, 436, 446, 469, 469, 484, 508, 604, 610, 625, 648, 673, 691, 713, 746, 775, 786], "ζ = 1/2*": [47, 50, 106, 109, 119, 136, 140, 152, 180, 190, 190, 204, 204, 208, 211, 231, 239, 244, 250, 267, 280, 292, 296, 296, 304, 313, 320, 333, 340, 377, 404, 437, 446, 453, 455, 473, 495, 512, 606, 609, 625, 639, 660, 690, 727, 746, 775, 787], "ζ = 1": [61, 84, 89, 95, 135, 139, 149, 150, 168, 184, 193, 201, 205, 208, 217, 219, 238, 243, 246, 275, 279, 281, 293, 295, 299, 306, 322, 336, 344, 373, 413, 416, 445, 458, 465, 475, 499, 517, 602, 608, 624, 642, 644, 689, 737, 746, 774, 788]}, "(0, ζ, 0)": {"ζ = 0": [0, 0, 0, 131, 135, 140, 150, 163, 184, 185, 192, 194, 205, 217, 228, 238, 240, 247, 252, 275, 281, 281, 285, 296, 303, 312, 320, 341, 353, 379, 419, 425, 426, 446, 463, 469, 469, 517, 604, 610, 620, 673, 682, 695, 723, 746, 770, 775], "ζ = 1/2*": [91, 98, 123, 129, 141, 154, 156, 160, 167, 167, 180, 185, 211, 214, 234, 234, 250, 257, 263, 270, 274, 282, 289, 292, 312, 318, 328, 337, 356, 406, 407, 417, 442, 447, 447, 456, 472, 515, 614, 632, 637, 668, 672, 693, 733, 748, 752, 770], "ζ = 1": [61, 84, 89, 95, 135, 139, 149, 150, 168, 184, 193, 201, 205, 208, 217, 219, 238, 243, 246, 275, 279, 281, 293, 295, 299, 306, 322, 336, 344, 373, 413, 416, 445, 458, 465, 475, 499, 517, 602, 608, 624, 642, 644, 689, 737, 746, 774, 788]}, "(0, 0, ζ)": {"ζ = 0": [0, 0, 0, 130, 138, 140, 150, 163, 184, 186, 187, 193, 205, 212, 217, 228, 238, 240, 247, 273, 281, 281, 287, 298, 312, 320, 332, 335, 371, 416, 425, 426, 436, 446, 469, 469, 484, 488, 604, 610, 648, 668, 673, 705, 713, 746, 752, 775], "ζ = 1/4*": [43, 46, 85, 117, 123, 143, 147, 161, 177, 190, 191, 203, 204, 214, 220, 225, 235, 239, 245, 261, 264, 285, 286, 293, 313, 320, 341, 349, 375, 415, 418, 422, 437, 444, 468, 469, 485, 488, 607, 610, 649, 665, 678, 700, 716, 735, 763, 775], "ζ = 1/2": [84, 84, 89, 89, 146, 146, 158, 158, 168, 168, 199, 199, 209, 209, 215, 215, 236, 236, 250, 250, 277, 277, 286, 286, 315, 315, 351, 351, 398, 398, 416, 416, 441, 441, 468, 468, 487, 487, 610, 610, 657, 657, 689, 689, 723, 723, 771, 771]}}, "density_of_states": {"bin_width_cm-1": 40, "percent_of_modes": [0, 1, 5, 9, 9, 9, 11, 8, 5, 4, 6, 7, 3, 0, 0, 6, 5, 3, 4, 4]}, "mean_frequency_cm-1": 361, "mean_frequency_by_element_cm-1": {"Ca": 221, "Te": 258, "O": 437}, "debye_temperature_of_the_mean_frequency_K": 692, "widest_gap_cm-1": 77, "branch_groups": [{"branches": 38, "range_cm-1": [0, 525], "kinetic_energy_percent": {"O": 54, "Ca": 31, "Te": 14}}, {"branches": 10, "range_cm-1": [602, 788], "kinetic_energy_percent": {"O": 94}}], "zero_point_energy_meV_per_atom": 67.1, "vibrational_free_energy_meV_per_atom": {"50 K": 67, "100 K": 66, "200 K": 57, "298 K": 42, "600 K": -42, "1000 K": -209}, "vibrational_entropy_J_per_K_mol_atoms": {"50 K": 0.8, "100 K": 4.1, "200 K": 11.9, "298 K": 18.8, "600 K": 33.7, "1000 K": 45.9}, "isochoric_heat_capacity_J_per_K_mol_atoms": {"50 K": 2.3, "100 K": 7.6, "200 K": 15.2, "298 K": 19.0, "600 K": 23.1, "1000 K": 24.2}, "isochoric_specific_heat_at_298_K_J_per_g_K": 0.53, "mean_on_site_force_constant_N_per_m": {"Ca": 132, "Te": 745, "O": 217}, "rms_displacement_along_one_axis_at_298_K_Å": {"Ca": 0.079, "Te": 0.055, "O": 0.086}, "rms_displacement_along_one_axis_at_0_K_Å": {"Ca": 0.047, "Te": 0.028, "O": 0.057}, "rms_displacement_by_axis_at_298_K_Å": {"Ca": {"a": 0.08, "b": 0.078, "c": 0.08}, "Te": {"a": 0.057, "b": 0.055, "c": 0.052}, "O": {"a": 0.09, "b": 0.081, "c": 0.085}}}, "ground_state": {"method": "r²SCAN", "program": "dft", "energy_above_hull_meV_per_atom": 8, "magnetic_order": "none"}, "notes_on_the_results": {"notes": ["The zone's boundary is listed only where a wave doubles the cell. The softest mode there has 61% of its kinetic energy on O and 39% on Ca. O moves furthest.", "The remaining notes are on the crystal's structure and ground state.", "Another structure of this formula, one built by analogy with a form of Ca₂UO₅, in space group P2_1/c, lies 6 meV per atom below the crystal."]}, "run_times": {"this_property": ["r²SCAN single point (16 atoms, 120 k-points): 19 s on 4 vCPUs (AMD EPYC).", "r²SCAN single point, 118 runs: from 9 s (16 atoms, 120 k-points) to 38 s (32 atoms, 60 k-points) on 16 vCPUs, summing to 40 min.", "r²SCAN DFPT permittivity and Born charges with their ground state (16 atoms, 50 k-points, further k-points of its own for the field's response): 18 s on 16 vCPUs (AMD EPYC).", "phonopy, phonon spectrum and thermal properties from given force constants (16 atoms): 8 s on 4 vCPUs (AMD EPYC).", "phonopy, phonon density of states from given force constants (16 atoms): 5 s on 4 vCPUs (AMD EPYC).", "phonopy, phonon dispersion from given force constants (16 atoms): 2 s on 4 vCPUs (AMD EPYC).", "Together these used 11 vCPU-hours."]}}